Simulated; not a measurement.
{"series": "On α-AlF₃(11-20), Al(CH₃)₂L hands one L to one Al atom, and leaves with one of the surface's halogen atoms", "what_changes": "the ligand L", "about": "These values are gathered from the members' own records, and the series may have further members that aren't given here. A pair of members is compared in the methods that have both. The methods disagree on it if two put it in opposite orders, each by more than any stated margin, and it's otherwise too close to tell if one is within that margin. Signs are counted likewise. A percentage is null where the mean size is within the margin. Agreement between methods doesn't show that they're right.", "quantities": [{"quantity": "the barrier from the lowest earlier minimum on the surface to the saddle, in eV", "methods_and_checks": ["A model of a step in thermal atomic layer etching. Materials and reagents are varied systematically, so this pair needn't be a known or workable etch. A star marks what is bound to the surface. Each gas is the one written molecule, though some would condense or form dimers, as those of Al and Ga do strongly. Plane-wave PAW DFT on slabs in the DFT code, with no zero-point terms. A learned potential proposed the structures, r²SCAN+rVV10 converged them, and any other method is a single point on those. This sort missed our check against the temperatures at which chlorosilanes begin to exchange Cl for F on fluoride powders, which tests only an order. Over 14 cases, the path's highest point over the free reagent in r²SCAN+rVV10 put 16 of 22 like pairs (73%) in the measured order, where the mark was 75% and chance gives 50%. No other reagent or sort of surface was tested. Si(CH₃)₄, which doesn't react, lay above SiCl₄ on 5 of the 5 fluorides that have both values, where the mark was 5 of 6. No single step's measured barrier was found. RPBE has no dispersion term, so can put a state that dispersion binds, as it does a large adsorbed molecule, far too high. The methods' agreement is therefore also counted without it. A search with twice the effort and another seed led DFT to a highest saddle or a product over 0.1 eV lower in 8 of 28 repeated cases (by up to 1.19 eV), and to another sort of outcome in 3. On bare oxides alone, it found a lower one in 4 of 7. "], "members": [{"member": "CH₃", "note": "F* + Al(CH₃)₃ → CH₃* + AlF(CH₃)₂. Al goes to a terminal F of the same Al atom. The Al–F bond is already made at the path's start, and its forming may have a barrier. In r²SCAN+rVV10 this path's own products lie 1.5 eV above the saddle.", "r²SCAN+rVV10": 0.31, "HSE06-D3(BJ)": 0.26, "rev-vdW-DF2": 0.21, "RPBE": 0.13, "ωB97M-V": 0.25}, {"member": "Cl", "note": "F* + AlCl(CH₃)₂ → Cl* + AlF(CH₃)₂. Al goes to a terminal F of the same Al atom. The Al–F bond is already made at the path's start, and its forming may have a barrier. In r²SCAN+rVV10 this path's own products lie 1.9 eV above the saddle. No path was converged up to one of its minima, so a higher saddle may lie there. Its own record lists a doubt. In the adsorbed complex the gas's Cl is on a neighbouring Al. In r²SCAN+rVV10 0.43 eV of the barrier, or 77%, is its rearrangement from there to the path's start.", "r²SCAN+rVV10": 0.56, "HSE06-D3(BJ)": 0.52, "rev-vdW-DF2": 0.48, "RPBE": 0.41, "ωB97M-V": 0.49}], "agreement": {"margin": 0.03, "all methods but RPBE": {"on_each_member's_sign": {"agree": 2, "disagree": 0}, "on_each_pair's_order": {"agree": 1, "disagree": 0}}, "all methods": {"on_each_member's_sign": {"agree": 2, "disagree": 0}, "on_each_pair's_order": {"agree": 1, "disagree": 0}}, "HSE06-D3(BJ) against r²SCAN+rVV10": {"on_each_member's_sign": {"agree": 2, "disagree": 0}, "on_each_pair's_order": {"agree": 1, "disagree": 0}, "mean_difference": -0.045, "mean_absolute_difference_as_percent_of_the_mean_size": 10.3, "mean_absolute_difference_in_changes_between_members_as_percent_of_their_mean_size": 4.0}, "rev-vdW-DF2 against r²SCAN+rVV10": {"on_each_member's_sign": {"agree": 2, "disagree": 0}, "on_each_pair's_order": {"agree": 1, "disagree": 0}, "mean_difference": -0.09, "mean_absolute_difference_as_percent_of_the_mean_size": 20.7, "mean_absolute_difference_in_changes_between_members_as_percent_of_their_mean_size": 8.0}, "ωB97M-V against r²SCAN+rVV10": {"on_each_member's_sign": {"agree": 2, "disagree": 0}, "on_each_pair's_order": {"agree": 1, "disagree": 0}, "mean_difference": -0.065, "mean_absolute_difference_as_percent_of_the_mean_size": 14.9, "mean_absolute_difference_in_changes_between_members_as_percent_of_their_mean_size": 4.0}, "RPBE against r²SCAN+rVV10": {"on_each_member's_sign": {"agree": 2, "disagree": 0}, "on_each_pair's_order": {"agree": 1, "disagree": 0}, "mean_difference": -0.165, "mean_absolute_difference_as_percent_of_the_mean_size": 37.9, "mean_absolute_difference_in_changes_between_members_as_percent_of_their_mean_size": 12.0}}}, {"quantity": "the largest rise on the whole way from the reactants to the products, any desorption included, in eV", "methods_and_checks": ["A model of a step in thermal atomic layer etching. Materials and reagents are varied systematically, so this pair needn't be a known or workable etch. A star marks what is bound to the surface. Each gas is the one written molecule, though some would condense or form dimers, as those of Al and Ga do strongly. Plane-wave PAW DFT on slabs in the DFT code, with no zero-point terms. A learned potential proposed the structures, r²SCAN+rVV10 converged them, and any other method is a single point on those. This sort missed our check against the temperatures at which chlorosilanes begin to exchange Cl for F on fluoride powders, which tests only an order. Over 14 cases, the path's highest point over the free reagent in r²SCAN+rVV10 put 16 of 22 like pairs (73%) in the measured order, where the mark was 75% and chance gives 50%. No other reagent or sort of surface was tested. Si(CH₃)₄, which doesn't react, lay above SiCl₄ on 5 of the 5 fluorides that have both values, where the mark was 5 of 6. No single step's measured barrier was found. RPBE has no dispersion term, so can put a state that dispersion binds, as it does a large adsorbed molecule, far too high. The methods' agreement is therefore also counted without it. A search with twice the effort and another seed led DFT to a highest saddle or a product over 0.1 eV lower in 8 of 28 repeated cases (by up to 1.19 eV), and to another sort of outcome in 3. On bare oxides alone, it found a lower one in 4 of 7. "], "members": [{"member": "CH₃", "note": "F* + Al(CH₃)₃ → CH₃* + AlF(CH₃)₂. Al goes to a terminal F of the same Al atom. The Al–F bond is already made at the path's start, and its forming may have a barrier. In r²SCAN+rVV10 this path's own products lie 1.5 eV above the saddle. In r²SCAN+rVV10 it is the leaving molecule's desorption (with any later settling of the surface), after the exchange, from the most strongly bound state that a separate search found, into which no path was calculated. Along the path alone it's 1.91 eV.", "r²SCAN+rVV10": 2.49, "HSE06-D3(BJ)": 2.33, "rev-vdW-DF2": 2.1, "RPBE": 1.21, "ωB97M-V": 2.39}, {"member": "Cl", "note": "F* + AlCl(CH₃)₂ → Cl* + AlF(CH₃)₂. Al goes to a terminal F of the same Al atom. The Al–F bond is already made at the path's start, and its forming may have a barrier. In r²SCAN+rVV10 this path's own products lie 1.9 eV above the saddle. No path was converged up to one of its minima, so a higher saddle may lie there. In r²SCAN+rVV10 it is the leaving molecule's desorption (with any later settling of the surface), after the exchange, from the most strongly bound state that a separate search found, into which no path was calculated. Along the path alone it's 2.45 eV. Its own record lists a doubt.", "r²SCAN+rVV10": 2.56, "HSE06-D3(BJ)": 2.34, "rev-vdW-DF2": 2.1, "RPBE": 1.1, "ωB97M-V": 2.46}], "agreement": {"margin": 0.03, "all methods but RPBE": {"on_each_member's_sign": {"agree": 2, "disagree": 0}, "on_each_pair's_order": {"agree": 0, "disagree": 0, "too_close_to_tell": 1}}, "all methods": {"on_each_member's_sign": {"agree": 2, "disagree": 0}, "on_each_pair's_order": {"agree": 0, "disagree": 1}}, "HSE06-D3(BJ) against r²SCAN+rVV10": {"on_each_member's_sign": {"agree": 2, "disagree": 0}, "on_each_pair's_order": {"agree": 0, "disagree": 0, "too_close_to_tell": 1}, "mean_difference": -0.19, "mean_absolute_difference_as_percent_of_the_mean_size": 7.5, "mean_absolute_difference_in_changes_between_members_as_percent_of_their_mean_size": 85.7}, "rev-vdW-DF2 against r²SCAN+rVV10": {"on_each_member's_sign": {"agree": 2, "disagree": 0}, "on_each_pair's_order": {"agree": 0, "disagree": 0, "too_close_to_tell": 1}, "mean_difference": -0.425, "mean_absolute_difference_as_percent_of_the_mean_size": 16.8, "mean_absolute_difference_in_changes_between_members_as_percent_of_their_mean_size": 100.0}, "ωB97M-V against r²SCAN+rVV10": {"on_each_member's_sign": {"agree": 2, "disagree": 0}, "on_each_pair's_order": {"agree": 1, "disagree": 0}, "mean_difference": -0.1, "mean_absolute_difference_as_percent_of_the_mean_size": 4.0, "mean_absolute_difference_in_changes_between_members_as_percent_of_their_mean_size": 0.0}, "RPBE against r²SCAN+rVV10": {"on_each_member's_sign": {"agree": 2, "disagree": 0}, "on_each_pair's_order": {"agree": 0, "disagree": 1}, "mean_difference": -1.37, "mean_absolute_difference_as_percent_of_the_mean_size": 54.3, "mean_absolute_difference_in_changes_between_members_as_percent_of_their_mean_size": 257.1}}}, {"quantity": "the saddle's energy from the gas, in eV", "methods_and_checks": ["A model of a step in thermal atomic layer etching. Materials and reagents are varied systematically, so this pair needn't be a known or workable etch. A star marks what is bound to the surface. Each gas is the one written molecule, though some would condense or form dimers, as those of Al and Ga do strongly. Plane-wave PAW DFT on slabs in the DFT code, with no zero-point terms. A learned potential proposed the structures, r²SCAN+rVV10 converged them, and any other method is a single point on those. This sort missed our check against the temperatures at which chlorosilanes begin to exchange Cl for F on fluoride powders, which tests only an order. Over 14 cases, the path's highest point over the free reagent in r²SCAN+rVV10 put 16 of 22 like pairs (73%) in the measured order, where the mark was 75% and chance gives 50%. No other reagent or sort of surface was tested. Si(CH₃)₄, which doesn't react, lay above SiCl₄ on 5 of the 5 fluorides that have both values, where the mark was 5 of 6. No single step's measured barrier was found. RPBE has no dispersion term, so can put a state that dispersion binds, as it does a large adsorbed molecule, far too high. The methods' agreement is therefore also counted without it. A search with twice the effort and another seed led DFT to a highest saddle or a product over 0.1 eV lower in 8 of 28 repeated cases (by up to 1.19 eV), and to another sort of outcome in 3. On bare oxides alone, it found a lower one in 4 of 7. "], "members": [{"member": "CH₃", "note": "F* + Al(CH₃)₃ → CH₃* + AlF(CH₃)₂. Al goes to a terminal F of the same Al atom. The Al–F bond is already made at the path's start, and its forming may have a barrier. In r²SCAN+rVV10 this path's own products lie 1.5 eV above the saddle.", "r²SCAN+rVV10": -1.78, "HSE06-D3(BJ)": -1.67, "rev-vdW-DF2": -1.5, "RPBE": -0.53, "ωB97M-V": -1.73}, {"member": "Cl", "note": "F* + AlCl(CH₃)₂ → Cl* + AlF(CH₃)₂. Al goes to a terminal F of the same Al atom. The Al–F bond is already made at the path's start, and its forming may have a barrier. In r²SCAN+rVV10 this path's own products lie 1.9 eV above the saddle. No path was converged up to one of its minima, so a higher saddle may lie there. Its own record lists a doubt.", "r²SCAN+rVV10": -1.84, "HSE06-D3(BJ)": -1.74, "rev-vdW-DF2": -1.52, "RPBE": -0.53, "ωB97M-V": -1.8}], "agreement": {"margin": 0.03, "all methods but RPBE": {"on_each_member's_sign": {"agree": 2, "disagree": 0}, "on_each_pair's_order": {"agree": 0, "disagree": 0, "too_close_to_tell": 1}}, "all methods": {"on_each_member's_sign": {"agree": 2, "disagree": 0}, "on_each_pair's_order": {"agree": 0, "disagree": 0, "too_close_to_tell": 1}}, "HSE06-D3(BJ) against r²SCAN+rVV10": {"on_each_member's_sign": {"agree": 2, "disagree": 0}, "on_each_pair's_order": {"agree": 1, "disagree": 0}, "mean_difference": 0.105, "mean_absolute_difference_as_percent_of_the_mean_size": 5.8, "mean_absolute_difference_in_changes_between_members_as_percent_of_their_mean_size": 16.7}, "rev-vdW-DF2 against r²SCAN+rVV10": {"on_each_member's_sign": {"agree": 2, "disagree": 0}, "on_each_pair's_order": {"agree": 0, "disagree": 0, "too_close_to_tell": 1}, "mean_difference": 0.3, "mean_absolute_difference_as_percent_of_the_mean_size": 16.6, "mean_absolute_difference_in_changes_between_members_as_percent_of_their_mean_size": 66.7}, "ωB97M-V against r²SCAN+rVV10": {"on_each_member's_sign": {"agree": 2, "disagree": 0}, "on_each_pair's_order": {"agree": 1, "disagree": 0}, "mean_difference": 0.045, "mean_absolute_difference_as_percent_of_the_mean_size": 2.5, "mean_absolute_difference_in_changes_between_members_as_percent_of_their_mean_size": 16.7}, "RPBE against r²SCAN+rVV10": {"on_each_member's_sign": {"agree": 2, "disagree": 0}, "on_each_pair's_order": {"agree": 0, "disagree": 0, "too_close_to_tell": 1}, "mean_difference": 1.28, "mean_absolute_difference_as_percent_of_the_mean_size": 70.7, "mean_absolute_difference_in_changes_between_members_as_percent_of_their_mean_size": 100.0}}}, {"quantity": "the adsorption energy, in eV", "methods_and_checks": ["A model of a step in thermal atomic layer etching. Materials and reagents are varied systematically, so this pair needn't be a known or workable etch. A star marks what is bound to the surface. Each gas is the one written molecule, though some would condense or form dimers, as those of Al and Ga do strongly. Plane-wave PAW DFT on slabs in the DFT code, with no zero-point terms. A learned potential proposed the structures, r²SCAN+rVV10 converged them, and any other method is a single point on those. This sort missed our check against the temperatures at which chlorosilanes begin to exchange Cl for F on fluoride powders, which tests only an order. Over 14 cases, the path's highest point over the free reagent in r²SCAN+rVV10 put 16 of 22 like pairs (73%) in the measured order, where the mark was 75% and chance gives 50%. No other reagent or sort of surface was tested. Si(CH₃)₄, which doesn't react, lay above SiCl₄ on 5 of the 5 fluorides that have both values, where the mark was 5 of 6. No single step's measured barrier was found. RPBE has no dispersion term, so can put a state that dispersion binds, as it does a large adsorbed molecule, far too high. The methods' agreement is therefore also counted without it. A search with twice the effort and another seed led DFT to a highest saddle or a product over 0.1 eV lower in 8 of 28 repeated cases (by up to 1.19 eV), and to another sort of outcome in 3. On bare oxides alone, it found a lower one in 4 of 7. "], "members": [{"member": "CH₃", "note": "F* + Al(CH₃)₃ → CH₃* + AlF(CH₃)₂. The gas is bound as an adduct, by its Al to the surface's F.", "r²SCAN+rVV10": -2.09, "HSE06-D3(BJ)": -1.93, "rev-vdW-DF2": -1.71, "RPBE": -0.66, "ωB97M-V": -1.98}, {"member": "Cl", "note": "F* + AlCl(CH₃)₂ → Cl* + AlF(CH₃)₂. The gas is bound as an adduct, by its Al to the surface's F. Its own record lists a doubt.", "r²SCAN+rVV10": -2.4, "HSE06-D3(BJ)": -2.26, "rev-vdW-DF2": -2.0, "RPBE": -0.94, "ωB97M-V": -2.29}], "agreement": {"margin": 0.03, "all methods but RPBE": {"on_each_member's_sign": {"agree": 2, "disagree": 0}, "on_each_pair's_order": {"agree": 1, "disagree": 0}}, "all methods": {"on_each_member's_sign": {"agree": 2, "disagree": 0}, "on_each_pair's_order": {"agree": 1, "disagree": 0}}, "HSE06-D3(BJ) against r²SCAN+rVV10": {"on_each_member's_sign": {"agree": 2, "disagree": 0}, "on_each_pair's_order": {"agree": 1, "disagree": 0}, "mean_difference": 0.15, "mean_absolute_difference_as_percent_of_the_mean_size": 6.7, "mean_absolute_difference_in_changes_between_members_as_percent_of_their_mean_size": 6.5}, "rev-vdW-DF2 against r²SCAN+rVV10": {"on_each_member's_sign": {"agree": 2, "disagree": 0}, "on_each_pair's_order": {"agree": 1, "disagree": 0}, "mean_difference": 0.39, "mean_absolute_difference_as_percent_of_the_mean_size": 17.4, "mean_absolute_difference_in_changes_between_members_as_percent_of_their_mean_size": 6.5}, "ωB97M-V against r²SCAN+rVV10": {"on_each_member's_sign": {"agree": 2, "disagree": 0}, "on_each_pair's_order": {"agree": 1, "disagree": 0}, "mean_difference": 0.11, "mean_absolute_difference_as_percent_of_the_mean_size": 4.9, "mean_absolute_difference_in_changes_between_members_as_percent_of_their_mean_size": 0.0}, "RPBE against r²SCAN+rVV10": {"on_each_member's_sign": {"agree": 2, "disagree": 0}, "on_each_pair's_order": {"agree": 1, "disagree": 0}, "mean_difference": 1.44, "mean_absolute_difference_as_percent_of_the_mean_size": 64.4, "mean_absolute_difference_in_changes_between_members_as_percent_of_their_mean_size": 9.7}}}, {"quantity": "the reaction energy, in eV", "methods_and_checks": ["A model of a step in thermal atomic layer etching. Materials and reagents are varied systematically, so this pair needn't be a known or workable etch. A star marks what is bound to the surface. Each gas is the one written molecule, though some would condense or form dimers, as those of Al and Ga do strongly. Plane-wave PAW DFT on slabs in the DFT code, with no zero-point terms. A learned potential proposed the structures, r²SCAN+rVV10 converged them, and any other method is a single point on those. This sort missed our check against the temperatures at which chlorosilanes begin to exchange Cl for F on fluoride powders, which tests only an order. Over 14 cases, the path's highest point over the free reagent in r²SCAN+rVV10 put 16 of 22 like pairs (73%) in the measured order, where the mark was 75% and chance gives 50%. No other reagent or sort of surface was tested. Si(CH₃)₄, which doesn't react, lay above SiCl₄ on 5 of the 5 fluorides that have both values, where the mark was 5 of 6. No single step's measured barrier was found. RPBE has no dispersion term, so can put a state that dispersion binds, as it does a large adsorbed molecule, far too high. The methods' agreement is therefore also counted without it. A search with twice the effort and another seed led DFT to a highest saddle or a product over 0.1 eV lower in 8 of 28 repeated cases (by up to 1.19 eV), and to another sort of outcome in 3. On bare oxides alone, it found a lower one in 4 of 7. "], "members": [{"member": "CH₃", "note": "F* + Al(CH₃)₃ → CH₃* + AlF(CH₃)₂.", "r²SCAN+rVV10": -0.3, "HSE06-D3(BJ)": -0.32, "rev-vdW-DF2": -0.35, "RPBE": -0.22, "ωB97M-V": -0.34}, {"member": "Cl", "note": "F* + AlCl(CH₃)₂ → Cl* + AlF(CH₃)₂. Its own record lists a doubt.", "r²SCAN+rVV10": 0.05, "HSE06-D3(BJ)": 0.04, "rev-vdW-DF2": 0.04, "RPBE": 0.16, "ωB97M-V": 0.02}], "agreement": {"margin": 0.03, "all methods but RPBE": {"on_each_member's_sign": {"agree": 1, "disagree": 0, "too_close_to_tell": 1}, "on_each_pair's_order": {"agree": 1, "disagree": 0}}, "all methods": {"on_each_member's_sign": {"agree": 1, "disagree": 0, "too_close_to_tell": 1}, "on_each_pair's_order": {"agree": 1, "disagree": 0}}, "HSE06-D3(BJ) against r²SCAN+rVV10": {"on_each_member's_sign": {"agree": 2, "disagree": 0}, "on_each_pair's_order": {"agree": 1, "disagree": 0}, "mean_difference": -0.015, "mean_absolute_difference_as_percent_of_the_mean_size": 8.6, "mean_absolute_difference_in_changes_between_members_as_percent_of_their_mean_size": 2.9}, "rev-vdW-DF2 against r²SCAN+rVV10": {"on_each_member's_sign": {"agree": 2, "disagree": 0}, "on_each_pair's_order": {"agree": 1, "disagree": 0}, "mean_difference": -0.03, "mean_absolute_difference_as_percent_of_the_mean_size": 17.1, "mean_absolute_difference_in_changes_between_members_as_percent_of_their_mean_size": 11.4}, "ωB97M-V against r²SCAN+rVV10": {"on_each_member's_sign": {"agree": 1, "disagree": 0, "too_close_to_tell": 1}, "on_each_pair's_order": {"agree": 1, "disagree": 0}, "mean_difference": -0.035, "mean_absolute_difference_as_percent_of_the_mean_size": 20.0, "mean_absolute_difference_in_changes_between_members_as_percent_of_their_mean_size": 2.9}, "RPBE against r²SCAN+rVV10": {"on_each_member's_sign": {"agree": 2, "disagree": 0}, "on_each_pair's_order": {"agree": 1, "disagree": 0}, "mean_difference": 0.095, "mean_absolute_difference_as_percent_of_the_mean_size": 54.3, "mean_absolute_difference_in_changes_between_members_as_percent_of_their_mean_size": 8.6}}}]}